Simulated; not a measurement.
{"formula": "BiInS3", "space_group": "Pnma", "property": "dielectric response", "method": {"name": "r²SCAN perturbation theory for the field, and r²SCAN+rVV10 finite displacements for the vibrations, at 0 K", "program": "dft", "known_error": "In our tests of r²SCAN on salts of Pb or Bi, without spin–orbit coupling, the static permittivity was typically 17% from the measured one and up to 68% (12 crystals), and no electronic permittivity under 10 was compared with a measurement."}, "notes": ["The indices and the reflectance, at normal incidence, hold well below the gap and above the vibrations, and the polarisability is by Clausius and Mossotti's relation. A single permittivity is a mean over directions, and the single index and the reflectance follow from the mean electronic permittivity. The principal indices are listed lowest first, and the birefringence is their spread.", "Tensors have x along a and y in the plane of a and b, and a Born tensor is that of the atom at its site's listed position, with a row for each direction of the field. An element's sites are numbered in the structure's order.", "The listed frequencies are harmonic, at Γ and transverse, with each degenerate set given once. Stability away from Γ wasn't calculated.", "The remaining notes are on the crystal's structure and ground state.", "Without spin–orbit coupling, the gap in r²SCAN+rVV10 of a compound of Pb, Bi or Po can be far wider than the real one, as it is in PbTe and Bi₂Te₃.", "With spin–orbit coupling a gap in r²SCAN+rVV10 is usually too narrow, so it needn't be nearer the real one than the gap without."], "caution": "The crystal's structure or ground state is in some doubt; see the notes after the results.", "structure": {"cell": {"a": 9.333, "b": 3.903, "c": 13.11}, "sites": [["Bi", "4c", 0.0166, 0.25, 0.155], ["In", "4c", 0.1571, 0.25, 0.5428], ["S", "4c", 0.1605, 0.25, 0.9776], ["S", "4c", 0.3053, 0.25, 0.7094], ["S", "4c", 0.4965, 0.25, 0.1153]], "relaxed_in": "r²SCAN+rVV10", "starting_structure": "a calculated one from the Alexandria database"}, "values": {"static_permittivity": 28.2, "electronic_permittivity": 8.81, "ionic_permittivity": 19.3, "refractive_index": 2.97, "principal_refractive_indices": [2.817, 3.012, 3.068], "birefringence": 0.251, "reflectance_below_the_gap": 0.246, "electronic_polarisability_Å3_per_formula_unit": 20.6, "static_permittivity_tensor": [[17.6, 0, 0], [0, 34.5, 0], [0, 0, 32.3]], "electronic_permittivity_tensor": [[7.93, 0, 0], [0, 9.41, 0], [0, 0, 9.07]], "born_charges_e": [{"site": "Bi", "mean": 4.47, "tensor": [[2.67, 0, 0.04], [0, 5.19, 0], [-0.08, 0, 5.55]]}, {"site": "In", "mean": 3.73, "tensor": [[4.52, 0, 0.65], [0, 4.25, 0], [0.33, 0, 2.43]]}, {"site": "S1", "mean": -3.0, "tensor": [[-2.67, 0, -0.48], [0, -3.4, 0], [0.02, 0, -2.95]]}, {"site": "S2", "mean": -2.48, "tensor": [[-2.14, 0, 0.18], [0, -3.72, 0], [0.45, 0, -1.58]]}, {"site": "S3", "mean": -2.72, "tensor": [[-2.39, 0, 0.16], [0, -2.33, 0], [0.28, 0, -3.45]]}], "infrared_active_frequencies_cm-1": [25, 42, 63, 64, 83, 110, 113, 131, 176, 187, 203, 206, 230, 239, 240, 248, 265, 277, 279, 289, 301, 307], "permittivity_that_each_adds": [0.17, 0.15, 5.65, 0.13, 0.31, 0.12, 0.04, 7.11, 0.0, 2.29, 0.0, 1.1, 1.42, 0.03, 0.32, 0.4, 0.01, 0.02, 0.01, 0.01, 0.03, 0.0], "other_optical_frequencies_cm-1": [28, 44, 45, 47, 53, 57, 62, 73, 75, 75, 80, 83, 132, 149, 149, 183, 184, 189, 205, 213, 224, 231, 231, 233, 234, 236, 238, 242, 258, 274, 276, 289, 293, 319, 326], "highest_polar_longitudinal_frequency_cm-1": 313}, "ground_state": {"method": "r²SCAN+rVV10", "program": "dft", "energy_above_hull_meV_per_atom": 0, "magnetic_order": "none"}, "notes_on_the_results": {"notes": ["Of the 19.3 that the ions add to the mean permittivity, 7.11 comes from the vibration at 131 cm⁻¹ (kinetic energy 86% S), 5.65 from that at 63 cm⁻¹ (45% Bi, 37% In and 18% S) and 2.29 from that at 187 cm⁻¹ (81% S and 12% In). The lowest vibration that adds 0.1 or more is at 25 cm⁻¹ (52% Bi, 26% In and 22% S), and adds 0.17. The polar vibrations' mean frequency, weighted by what each adds and taken over inverse squares, is 90 cm⁻¹.", "The lowest optical vibration's kinetic energy is 52% Bi, 26% In and 22% S, and the highest one's 93% S.", "The structure's symmetry forbids piezoelectricity.", "The remaining notes are on the crystal's structure and ground state.", "Learned potentials relaxed some other structures of this formula and put them higher, and DFT didn't calculate them, so one may still be lower."]}, "run_times": {"this_property": ["r²SCAN+rVV10 finite-difference Γ-point phonons with their ground state (20 atoms, 36 k-points): 6.0 min on 16 vCPUs (AMD EPYC).", "r²SCAN DFPT permittivity and Born charges with their ground state (20 atoms, 36 k-points, 336-point k-mesh for the field's response in a reduced basis): 5.4 min on 16 vCPUs (Intel Xeon).", "Together these used 3.0 vCPU-hours."]}}